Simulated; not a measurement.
{"formula": "Mn3Si", "space_group": "Fm-3m", "property": "Bader charges", "method": {"name": "r²SCAN, with Bader's analysis of the density", "program": "our DFT code", "known_error": "In our tests on over 100 crystals, our DFT code's and VASP's mean charges of an element differed by 0.01 e in the median, and by about 0.3 e at most, in perchlorates, where our DFT code's match a calculation with all the electrons."}, "notes": ["Sites are numbered by element in the order of the structure's list, and are given only where an element's atoms differ by 0.05 e or more.", "A Bader charge is not an oxidation state: in a salt it's usually smaller, and in an alloy it also counts how the atoms share the space.", "Our own script averages the atoms' charges, and gives any maximum of the density on a bond between two like atoms of a non-metal or metalloid to those atoms.", "Electrons between the atoms, as in an electride, count as an atom's unless the density has a maximum there.", "The remaining notes are on the crystal's structure and ground state.", "A real form can lie above another if it is made at high pressure or temperature. DFT can also misrank two forms, as r²SCAN puts rutile above anatase, and hcp Co above bcc.", "r²SCAN can give a metal moments that are too large, or that the real one lacks, and can choose the wrong order.", "r²SCAN's large moments on Mn made several metals' volumes over 5% too large in our tests."], "caution": "The crystal's structure or ground state is in some doubt; see the notes after the results.", "structure": {"cell": {"a": 5.645}, "sites": [["Mn", "4a", 0, 0, 0], ["Mn", "8c", 0.25, 0.25, 0.25], ["Si", "4b", 0.5, 0.5, 0.5]], "relaxed_in": "r²SCAN", "starting_structure": "a measured one from the Crystallography Open Database"}, "values": {"mean_charges_e": {"Mn": 0.13, "Si": -0.38}, "charges_of_unlike_sites_e": {"Mn1": 0.47, "Mn2": -0.04}, "mean_basin_volumes_Å3": {"Mn": 10.7, "Si": 13.0}}, "ground_state": {"method": "r²SCAN", "program": "our DFT code", "energy_above_hull_meV_per_atom": 80, "magnetic_order": "ferrimagnetic"}, "notes_on_the_results": {"notes": ["The remaining notes are on the crystal's structure and ground state.", "The crystal lies 80 meV per atom above another structure of this formula, one from our own calculations in space group I4/mmm."]}, "run_times": {"this_property": ["Our DFT code, r²SCAN single point with Bader charges (4 atoms, 17×17×17 k-mesh, spin-polarised): 33 s on 4 vCPUs (Intel Xeon)."]}}